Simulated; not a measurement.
{"formula": "C3H7MnNO6", "space_group": "Pna2_1", "property": "magnetic ground state among collinear orders", "method": {"name": "r²SCAN+U+rVV10 (U = 1.7 eV on Mn)", "program": "dft", "known_error": "On oxides and halides with a U in our tests, it told rightly whether a magnet has a net moment or is an antiferromagnet in 158 of 184, missed measured ordered moments by 0.3 μB on average, and gave an order to 10 of 11 that really have none. Its competing phases and elements may have used any of our builds. Put on one zero, their energies agreed within 0.13 meV per atom in nine of ten, but about one magnetic run in fifty ended in another state."}, "notes": ["The moments are spins alone, and a site's is that within a sphere whose radius is about 0.4 of its atom's shortest bond.", "In our tests on oxides of divalent Mn or Ni, the gap in r²SCAN with a U was mostly too narrow, by up to 1.8 eV."], "caution": "Some of these results are doubtful; see the notes after them.", "structure": {"cell": {"a": 6.795, "b": 9.337, "c": 10.548}, "sites": [["N", "4a", 0.1566, 0.1316, -0.0017], ["H", "4a", 0.0135, 0.1024, 0.0207], ["H", "4a", 0.0617, 0.2342, 0.3688], ["H", "4a", 0.1407, 0.7668, 0.0652], ["H", "4a", 0.163, 0.1691, 0.9069], ["H", "4a", 0.2077, 0.2064, 0.0611], ["H", "4a", 0.1962, 0.9759, 0.344], ["H", "4a", 0.2463, 0.0433, 0.0061], ["Mn", "4a", 0.1054, 0.4963, 0.2091], ["C", "4a", 0.0506, 0.7908, 0.796], ["C", "4a", 0.196, 0.4658, 0.9219], ["C", "4a", 0.2475, 0.2887, 0.6391], ["O", "4a", 0.0175, 0.462, 0.8956], ["O", "4a", 0.0665, 0.7045, 0.7046], ["O", "4a", 0.1505, 0.9018, 0.813], ["O", "4a", 0.1498, 0.4017, 0.6255], ["O", "4a", 0.2306, 0.1989, 0.7271], ["O", "4a", 0.2339, 0.9573, 0.533]], "relaxed_in": "r²SCAN+U+rVV10 (U = 1.7 eV on Mn)", "starting_structure": "a measured one from the Crystallography Open Database"}, "values": {"magnetic_order": "antiferromagnetic", "kind_of_order_is_decided_in_this_method": false, "net_moment_μB_per_formula_unit": 0.0, "site_moments_μB": {"Mn": [4.28, -4.28]}, "list_of_orders": [{"order": "the ground state's order (spins opposed in all of the Mn–Mn pairs at 5.47 Å and all at 5.72 Å)", "energy_meV_per_magnetic_atom": -0.5}, {"order": "spins opposed in half of the Mn–Mn pairs at 5.47 Å and all at 5.72 Å", "energy_meV_per_magnetic_atom": -0.5}, {"order": "spins opposed in none of the Mn–Mn pairs at 5.47 Å and all at 5.72 Å", "energy_meV_per_magnetic_atom": -0.5}, {"order": "spins opposed in half of the Mn–Mn pairs at 5.47 Å and none at 5.72 Å", "energy_meV_per_magnetic_atom": -0.4}, {"order": "parallel spins", "energy_meV_per_magnetic_atom": 0}]}, "ground_state": {"method": "r²SCAN+U+rVV10", "program": "dft", "energy_above_hull_meV_per_atom": 102}, "notes_on_the_results": {"notes": ["By their coarse meshes of k-points, the list's energies can be several meV off.", "The lowest orders that were compared lie within 1 meV per magnetic atom of each other, so in this method the crystal would order only below about 10 K, if at all, unless other pairs of spins couple more strongly.", "The magnetic order is undecided, since the lowest states are too close to rank with confidence. One of them has a net moment of 2.5 μB per formula unit, and the values are for another. Spins are opposed in all of the Mn–Mn pairs at 5.47 Å and in all at 5.72 Å. The spins form alternating (011) layers, 3.5 Å apart.", "This is the lowest state found from 14 collinear starts. The list's distances and energies, per Mn, are from rougher runs with fewer k-points, on the structure relaxed from parallel spins. With the full k-points, and relaxed only where that promised a gain, this state lies 0.5 meV per Mn below parallel spins. Relaxing this order promised next to no gain, so its structure is the one to which the parallel start relaxed. The gap depends on the order: in r²SCAN+U+rVV10 and on the same k-points, another state, with a net moment of 2.5 μB per formula unit, has a gap that is 0.11 eV narrower. In the rougher runs, an opposed order at −0.5 meV per Mn has a gap in r²SCAN+U+rVV10 that is 0.17 eV wider than parallel spins'. The list leaves out further states, from −0.3 up."]}}